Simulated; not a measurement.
{"formula": "HfGeTe3", "space_group": "Pnma", "property": "band gap under pressure", "method": {"name": "r²SCAN+rVV10, from cells of slightly less and more volume with the shape and atoms relaxed, at 0 K", "program": "dft", "known_error": "In our tests of r²SCAN on nine mostly stiff crystals without moments, the gap's dE/d ln V was on average 1.0 eV from the measured one and its dE/dP 7 meV per GPa, though a soft crystal's error per GPa can be many times that."}, "notes": ["Its molecules, chains or layers are only weakly bound to one another, so the modulus, and any slope per GPa, is rough.", "The remaining notes are on the crystal's structure and ground state.", "The ground state's band edges weren't searched for again with spin–orbit coupling, so its gap with that may be too wide. The ground state's two gaps alone don't show whether spin–orbit coupling has inverted the bands.", "With spin–orbit coupling a gap in r²SCAN+rVV10 is usually too narrow, unless the bands are inverted, so it needn't be nearer the real one than the gap without."], "caution": "Some of these results are doubtful; see the notes after them.", "values": {"gap_slope_with_pressure_meV_per_GPa": -25.6, "gap_slope_with_log_volume_eV": 0.52, "least_direct_gap_slope_with_log_volume_eV": 0.52, "hydrostatic_bulk_modulus_GPa": 20.3}, "structure": {"cell": {"a": 10.42, "b": 4.002, "c": 15.173}, "sites": [["Hf", "4c", 0.1562, 0.25, 0.0441], ["Ge", "4c", 0.0696, 0.25, 0.646], ["Te", "4c", 0.0119, 0.25, 0.8828], ["Te", "4c", 0.1698, 0.25, 0.4763], ["Te", "4c", 0.2779, 0.25, 0.2135]], "relaxed_in": "r²SCAN+rVV10", "starting_structure": "a calculated one from the Alexandria database"}, "ground_state": {"method": "r²SCAN+rVV10", "program": "dft", "energy_above_hull_meV_per_atom": 40, "band_gap_eV": 0.29, "band_gap_with_spin_orbit_eV": 0.13, "magnetic_order": "none"}, "notes_on_the_results": {"notes": ["With 1% less and more volume (steps of 0.01 in ln V), and the shape and atoms relaxed, the pressure changes by +0.21 and −0.19 GPa, which is a bulk modulus of 20.3 GPa. Each 1% of volume changes a by 0.32%, b by 0.12% and c by 0.56%.", "The r²SCAN+rVV10 gap changes by −5 meV when squeezed and by +6 meV when stretched, so dE/d ln V is 0.52 eV and dE/dP is −25.6 meV per GPa.", "The gap stays direct, so the least direct gap has nearly the same slope.", "A slope of under 1 eV in the volume is within the method's error, so even its sign is unsure.", "Spin–orbit coupling more than halves the gap in r²SCAN+rVV10, so these values, which leave it out, may be far off.", "The remaining notes are on the crystal's structure and ground state.", "In r²SCAN+rVV10, a gap as narrow as this crystal's is often half the real one, or less."]}, "run_times": {"this_property": ["r²SCAN+rVV10 relaxation in a fixed cell, 6 runs (20 atoms, 60 k-points): from 28 s (1 step) to 86 s (5 steps) on 16 vCPUs, summing to 5.4 min.", "r²SCAN+rVV10 single point with band energies, 3 runs (20 atoms, 32 k-points, bands at 64 k-points): 38 to 48 s each on 16 vCPUs (Intel Xeon), summing to 2.2 min.", "Together these used 2.0 vCPU-hours."]}}